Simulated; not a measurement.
{"formula": "Sr3MnAs3", "space_group": "Pnma", "property": "lattice thermal conductivity", "of": {"temperature_K": 600}, "method": {"name": "the phonons' Boltzmann equation with three-phonon, four-phonon and isotope scattering but none by electrons or spins, and wave-like tunnelling between branches, on forces from r²SCAN+rVV10", "program": "The DFT code, phono3py 4.13 and FourPhonon 1.3, with our own scripts for the force constants", "known_error": "In our test on six metals, against the lattice's part in published calculations that have the electrons' scattering, three came within 15% and three were about 2 to 4 times too high, and four carbides and nitrides that we checked for their high values were 4 to 9 times too high."}, "notes": ["The crystal is taken as perfectly ordered, and any mixing of its elements on one kind of site, as in a solid solution, would usually lower the conductivity, and greatly if their masses differ widely.", "The conductivity is a mean over directions, for the perfect lattice as it is at 0 K, whether or not that survives to this temperature.", "The force constants were fitted to the forces in 50 randomly displaced supercells, without the long-range forces of Born charges, which need a gap.", "The forces are those of the ferromagnetic state that was calculated, at 0 K. Heat that the spins carry is left out, and so is their scattering of phonons. That scattering would lower the lattice's part, above all where the spins are disordered.", "The strongest bonds set the cubic forces' share, which says little of a loosely held atom.", "The carriers' medians are weighted by the heat that each mode carries, and that of the free path needn't be the product of the other two. These medians follow whichever modes still carry the heat, so more scattering can raise them.", "The carriers' speed along a direction is only its part that way, and the figures that name no direction are of the mean.", "Branches are counted from the lowest at each wavevector.", "The phonons' mesh has 195 wavevectors, and a listed mode's share of the heat is that of all its equivalent wavevectors together. The modes nearest Γ also stand for the longer waves that the mesh misses, so their shares, and those of the lowest frequencies, depend on the mesh.", "Tunnelling between branches is in the conductivity, and is left out of the shares of the heat and of the medians.", "An element's sites are numbered in the order in which the structure lists them.", "The heat capacity and the diffusivity too are the vibrations' alone.", "The supercells' electrons are smeared by 0.2 eV, which weakens any anomaly that comes from the Fermi surface.", "Wavevectors q are in the reciprocal axes of the conventional cell.", "The remaining notes are on the crystal's structure and ground state.", "r²SCAN+rVV10 can give a metal moments that are too large, or that the real one lacks, and can choose the wrong order."], "values": {"conductivity_W_per_m_K": 0.8, "conductivity_by_axis_W_per_m_K": {"a": 0.53, "b": 1.2, "c": 0.68}, "isotopically_pure_conductivity_W_per_m_K": 0.8, "conductivity_in_100_nm_grains_W_per_m_K": 0.72, "conductivity_by_axis_within_one_100_nm_grain_W_per_m_K": {"a": 0.49, "b": 1.1, "c": 0.62}, "frequency_below_which_heat_is_carried_in_100_nm_grains_cm-1": {"50%": 46, "90%": 100}, "percent_of_heat_by_the_lowest_three_branches_in_100_nm_grains": 45, "lattice_thermal_diffusivity_mm2_per_s": 0.54, "isochoric_heat_capacity_MJ_per_m3_K": 1.47, "heat_carriers": {"median_free_path_nm": 6.3, "median_speed_km_per_s": 1.9, "median_lifetime_ps": 3.5, "percent_of_heat_capacity_that_carries_half_the_heat": 1.3}, "heat_carriers_along_the_best_direction": {"median_speed_km_per_s": 1.5, "median_lifetime_ps": 2.9, "percent_of_heat_capacity_that_carries_half_the_heat": 1.3}, "heat_carriers_along_the_worst_direction": {"median_speed_km_per_s": 1.2, "median_lifetime_ps": 3.7, "percent_of_heat_capacity_that_carries_half_the_heat": 0.46}, "frequency_below_which_heat_is_carried_cm-1": {"50%": 42, "90%": 96}, "percent_of_heat_by_frequency_cm-1": {"0 to 20": 14, "20 to 40": 34, "40 to 60": 22, "60 to 80": 14, "80 to 100": 7, "100 to 120": 4, "over 120": 4}, "percent_of_heat_by_branch": {"1": 16, "2": 19, "3": 15, "4": 5, "5": 6, "6": 3, "7 to 84": 36}, "modes_that_carry_the_most_heat": [{"branch": 3, "at": "q = (0, 1/13, 0)", "equivalent_wavevectors": 2, "frequency_cm-1": 25, "speed_km_per_s": 4.3, "lifetime_ps": 18, "percent_of_heat": 4.9}, {"branch": 3, "at": "q = (1/5, 1/13, 0)", "equivalent_wavevectors": 4, "frequency_cm-1": 32, "speed_km_per_s": 3.9, "lifetime_ps": 6.7, "percent_of_heat": 2.6}, {"branch": 3, "at": "q = (0, 0, 1/3)", "equivalent_wavevectors": 2, "frequency_cm-1": 30, "speed_km_per_s": 3.4, "lifetime_ps": 9.1, "percent_of_heat": 2.4}, {"branch": 2, "at": "q = (1/5, 1/13, 1/3)", "equivalent_wavevectors": 8, "frequency_cm-1": 25, "speed_km_per_s": 2.2, "lifetime_ps": 8.0, "percent_of_heat": 2.1}, {"branch": 5, "at": "q = (0, 1/13, 1/3)", "equivalent_wavevectors": 4, "frequency_cm-1": 40, "speed_km_per_s": 3.6, "lifetime_ps": 4.8, "percent_of_heat": 2.1}, {"branch": 2, "at": "q = (0, 1/13, 0)", "equivalent_wavevectors": 2, "frequency_cm-1": 14, "speed_km_per_s": 2.5, "lifetime_ps": 20, "percent_of_heat": 1.8}, {"branch": 3, "at": "q = (1/5, 0, 0)", "equivalent_wavevectors": 2, "frequency_cm-1": 18, "speed_km_per_s": 3.3, "lifetime_ps": 12, "percent_of_heat": 1.6}, {"branch": 2, "at": "q = (1/5, 1/13, 0)", "equivalent_wavevectors": 4, "frequency_cm-1": 18, "speed_km_per_s": 2.3, "lifetime_ps": 11, "percent_of_heat": 1.6}], "heat_capacity_weighted_anharmonic_linewidth_percent_of_frequency": 3.8, "cubic_forces_at_classical_thermal_displacements_percent_of_harmonic": 29, "four_phonon_percent_of_heat_carrying_phonons_scattering": 14, "tunnelling_percent_of_conductivity": 26}, "structure": {"cell": {"a": 12.681, "b": 4.446, "c": 13.835}, "sites": [["Sr", "4c", 0.073, 0.25, 0.1058], ["Sr", "4c", 0.2769, 0.25, 0.2854], ["Sr", "4c", 0.3594, 0.25, 0.9913], ["Mn", "4c", 0.0527, 0.25, 0.7037], ["As", "4c", 0.0335, 0.25, 0.3434], ["As", "4c", 0.1003, 0.25, 0.8826], ["As", "4c", 0.234, 0.25, 0.6232]], "relaxed_in": "r²SCAN+rVV10", "starting_structure": "a calculated one from the Alexandria database"}, "ground_state": {"method": "r²SCAN+rVV10", "program": "dft", "energy_above_hull_meV_per_atom": 57, "magnetic_order": "ferromagnetic"}, "notes_on_the_results": {"notes": ["In r²SCAN+rVV10 the crystal has no gap, or one of under 0.1 eV. Heat that electrons carry, which is most of a good metal's, is left out, and so is their scattering of phonons. In our test, InAs, InSb and black phosphorus, whose calculated gaps are under 0.1 eV, came within 13% of their measured conductivities. Cu, TiC and θ-TaN came within 15% of the lattice's part in published calculations that have that scattering, but W was 4 times as high. Al was about 2 to 3.5 times as high as published even without it. TiN, HfN, TaC and NbC, which were checked for their high values, were 4 to 9 times as high as published lattice parts.", "The conductivity would be 14% higher without four-phonon scattering, and 1% lower in the relaxation-time approximation.", "Our own correction for the longest sound waves, which phono3py's mesh samples poorly, gives 10% of the conductivity.", "The grains' walls are taken to scatter every phonon. The conductivity in grains includes 0.21 W/(m K) of tunnelling, which was calculated again with the walls' scattering added to the modes' widths. The values by axis within one grain include tunnelling.", "Tunnelling isn't calculated again for the mean values without four-phonon scattering and with one isotope of each element, but is held at 0.21 W/(m K).", "By the fitted force constants, the lowest optical mode at Γ is 42 cm⁻¹, moving the atoms mostly along a, with 45% of its kinetic energy on Sr (20% on Sr1 and 20% on Sr2), 44% on As (20% on As2 and 15% on As3) and 10% on Mn; and the lowest mode of the waves that double the cell, at q = (0, 0, 1/2), is 26 cm⁻¹, moving the atoms mostly along a, with 48% of its kinetic energy on Sr (17% on Sr1 and 16% on Sr2) and 42% on As (16% on As2 and 14% on As3). Under 40 cm⁻¹ the fit can be off by tens of cm⁻¹, and can hide a weak instability. A mode can be low because its atoms are heavy, so these shares needn't show which atom is held most loosely.", "A separate calculation of its harmonic spectrum, by frozen waves, found no imaginary mode at its own wavevectors."]}, "run_times": {"this_property": ["Drawing of randomly displaced supercells: 1 s on 4 vCPUs (AMD EPYC).", "r²SCAN+rVV10 single point, 54 runs (spin-polarised): from 70 s (84 atoms, 2×2×2 k-mesh) to 10 min (140 atoms, 18 k-points) on 16 vCPUs, summing to 3.4 h.", "phono3py and FourPhonon, phonon Boltzmann transport with three-phonon scattering and randomly sampled four-phonon processes, after a fit of force constants to given forces (28 atoms, 195 three-phonon q-points): 7.5 min on 16 vCPUs (AMD EPYC).", "Together these used 56 vCPU-hours."]}}